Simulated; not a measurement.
{"formula": "RbSrBeBr5", "space_group": "C2/c", "property": "refractive index and optical absorption", "method": {"name": "r²SCAN+rVV10 by independent particles, moved to HSE06's gap, without excitons, local fields, phonons or spin–orbit coupling", "program": "dft", "known_error": "In our tests on 54 crystals with direct gaps over 1.2 eV, it missed the refractive index measured below the gap by 3% on average, while Abbe numbers were about a quarter too high, and absorption near the edge was often only half the measured."}, "notes": ["The onsets rest on HSE06's gap, which is too narrow in such halides, and leave out excitons, which lower a real edge and so take back part of that error. In our tests on five, that gap lay from 1.5 eV under the measured edge of absorption to 0.3 above it.", "The remaining notes are on the crystal's structure and ground state.", "The gap of a halide in r²SCAN+rVV10 is typically 25 to 35% too narrow, by our tests."], "caution": "Some of these results are doubtful; see the notes after them.", "structure": {"cell": {"a": 9.397, "b": 12.641, "c": 10.192, "beta": 114.29}, "sites": [["Rb", "4e", 0, 0.3629, 0.25], ["Sr", "4a", 0, 0, 0], ["Be", "4e", 0, 0.6888, 0.25], ["Br", "4e", 0, 0.1071, 0.25], ["Br", "8f", 0.122, 0.2142, 0.6498], ["Br", "8f", 0.165, 0.4114, 0.9257]], "relaxed_in": "r²SCAN+rVV10", "starting_structure": "a calculated one from the Alexandria database"}, "values": {"refractive_index_at_long_wavelengths": 1.7, "electronic_permittivity": 2.88, "refractive_index_at_589_nm": 1.72, "refractive_index_at_589_nm_by_polarisation": {"nearly perpendicular to the bc plane": 1.71, "at 3° from c": 1.72, "along b": 1.73}, "birefringence_at_long_wavelengths": 0.019, "birefringence_at_589_nm": 0.02, "abbe_number": 38, "onset_of_direct_absorption_at_1_per_μm_eV": 5.85, "onset_above_band_gap_eV": 0.14, "onset_of_direct_absorption_at_10_per_μm_eV": 6.51, "direct_absorption_at_589_nm_per_μm": 0, "efficiency_of_an_ideal_solar_cell_0.5_μm_thick_by_direct_absorption_percent": 0.0}, "ground_state": {"method": "r²SCAN+rVV10", "program": "dft", "energy_above_hull_meV_per_atom": 72, "magnetic_order": "none"}, "notes_on_the_results": {"notes": ["Every transition is moved up by 0.63 eV, which makes the least direct gap 5.73 eV, as in HSE06. That is also its band gap, to within 0.02 eV.", "The transition across r²SCAN+rVV10's least direct gap, at Γ, is allowed: its Kane energy 2|p|²/m is 1.83 eV, as a mean over polarisations. That is summed over the 2 transitions within about 0.03 eV of the lowest. Another strong transition lies only 0.12 eV higher, and isn't counted.", "Some polarisation reaches 1 per μm at 5.75 eV, and at 5.97 eV all of them do, a spread of 0.21 eV. The first polarisation lies perpendicular to the bc plane and the last along b, 90° apart.", "Up to 13 eV, the mean ε₂, smoothed by 0.1 eV, has peaks of 4.3 at 7.9 eV and 4.3 at 9.1 eV.", "Spin–orbit coupling, which is left out, narrows the band gap by 0.08 eV, and may move the onsets by as much."]}, "run_times": {"this_property": ["HSE06 single point with band energies (16 atoms, 12 k-points, bands at 4 k-points): 11 s on 16 vCPUs (AMD EPYC).", "r²SCAN+rVV10 single point with independent-particle optics (16 atoms, 36 k-points, 18-point k-mesh for the optics, 161 bands, k·p interpolation between the k-points): 2.6 min on 4 vCPUs (Intel Xeon).", "r²SCAN+rVV10 single point with independent-particle optics (16 atoms, 36 k-points, 1 k-point for the optics, 61 empty bands): 26 s on 16 vCPUs (Intel Xeon).", "Together these used 20 vCPU-minutes."]}}